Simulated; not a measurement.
{"formula": "Bi2FeInO6", "space_group": "R3", "property": "orbital make-up of the electronic states", "method": {"name": "r²SCAN+U (U = 2.5 eV on Fe), with Löwdin's projections of the states", "program": "our DFT code", "known_error": "In our tests on eleven compounds of Cr to Ni, VASP's U, which acts on other orbitals than our DFT code's, gave the d states 1 to 9 points more of the valence edge, in one made the lowest empty state another band's, and moved the d states' centre up by up to 0.4 eV and the anion's p down by up to 0.6 in the five where those were compared, while another choice of orbitals often changes a share by 10 to 60% of itself."}, "notes": ["Our DFT code projects the states on free atoms' orbitals, made orthogonal by Löwdin's method, and our own script averages over energy, so counts and shares are approximate.", "A shell's centre is the mean energy of the middle 80% of its filled states, over all its element's atoms, and its marks are the means around their 10% and 90% points. Its count includes its share of the bonds, so a formally empty shell has one too.", "What a shell has below the lowest energy that is counted, as in the 2s bands of N, O and F, is left out, so its count can be short.", "Energies are from the valence-band top, and states are counted down to −12 eV, or −17 for Bi 6s and In 5s. A shell may have gaps between its marks, so its centre is a mean and needn't be a level. Weight in a distant band can pull a mark far out, and the centre too.", "The U lowers the filled states of the shell that it acts on and raises the empty ones, so these figures depend on its size.", "The shares of the highest filled and the lowest empty state are means over any states that are degenerate with them. Those within 0.3 eV can differ, since a flatter band nearby can outweigh that state.", "The rest of the states lies in shells that aren't named, such as most elements' outer s, or in no orbital, as between the atoms. Most metals' empty p shells aren't projected on, so their neighbours' counts and shares take in part of that weight.", "These states are calculated without spin–orbit coupling, which would split Bi 6p and In 5p.", "The remaining notes are on the crystal's structure and ground state.", "In our tests on oxides, the gap in r²SCAN with a U missed measured ones by 0.5 eV on average, and was about as often too wide as too narrow.", "r²SCAN+U can choose the wrong magnetic order, or give one to a crystal that really has none."], "values": {"filled_shells": {"Bi 6s": {"electrons_per_atom": 1.7, "centre_eV": -8.25, "lower_mark_eV": -9.7, "upper_mark_eV": -0.7}, "Bi 6p": {"electrons_per_atom": 1.3, "centre_eV": -3.41, "lower_mark_eV": -5.0, "upper_mark_eV": -1.5}, "Fe 3d": {"electrons_per_atom": 5.6, "centre_eV": -5.65, "lower_mark_eV": -6.7, "upper_mark_eV": -1.7}, "In 5s": {"electrons_per_atom": 0.5, "centre_eV": -5.23, "lower_mark_eV": -6.7, "upper_mark_eV": -2.6}, "In 5p": {"electrons_per_atom": 0.7, "centre_eV": -3.79, "lower_mark_eV": -7.5, "upper_mark_eV": -1.5}, "O 2p": {"electrons_per_atom": 5.0, "centre_eV": -2.46, "lower_mark_eV": -5.2, "upper_mark_eV": -0.5}}, "shares_within_0.3_eV_of_the_valence_band_top_percent": {"O 2p": 81, "Bi 6s": 10, "Fe 3d": 4, "Bi 6p": 2, "the rest": 2}, "shares_within_0.3_eV_of_the_conduction_band_bottom_percent": {"Fe 3d": 86, "O 2p": 8, "Bi 6p": 3, "In 5s": 1, "the rest": 1}, "shares_of_the_highest_filled_state_percent": {"O 2p": 82, "Bi 6s": 11, "Fe 3d": 4, "Bi 6p": 2, "the rest": 2}, "shares_of_the_lowest_empty_state_percent": {"Fe 3d": 85, "O 2p": 6, "Bi 6p": 5, "In 5s": 3, "the rest": 2}}, "structure": {"cell": {"a": 5.732, "c": 14.276}, "sites": [["Bi", "3a", 0, 0, 0], ["Bi", "3a", 0, 0, 0.4986], ["Fe", "3a", 0, 0, 0.2174], ["In", "3a", 0, 0, 0.7186], ["O", "9b", 0.0976, 0.3484, 0.2776], ["O", "9b", 0.0997, 0.7285, 0.7812]], "relaxed_in": "r²SCAN+U (U = 2.5 eV on Fe)", "starting_structure": "a calculated one from the Alexandria database"}, "ground_state": {"method": "r²SCAN+U", "program": "our DFT code", "energy_above_hull_meV_per_atom": 38, "magnetic_order": "antiferromagnetic"}, "run_times": {"this_property": ["Our DFT code, r²SCAN+U single point with density of states (20 atoms, 75 k-points, 700-point k-mesh for the density of states, spin-polarised): 4.0 min on 16 vCPUs (AMD EPYC)."]}}